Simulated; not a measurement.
{"formula": "La6SbP2Se3", "space_group": "C2/m", "property": "surface energy and work function", "of": {"face": "(0 0 1)", "termination": "half a plane of Sb, with La at 0.85 Å beneath it as cut"}, "method": {"name": "r²SCAN+rVV10 on a slab", "program": "dft", "known_error": "In our r²SCAN tests, work functions were 0.2 eV too low on average and up to 0.7 (37 faces of 16 crystals), and five elements' mean surface energies within 21% of measurement; compounds' are untested."}, "notes": ["The surface stress is rough: in our test on one face of a metal, it went from 0.8 to 1.9 N/m with the mesh and the thickness.", "The cut leaves half of one plane on each side, and a face that ends in a whole plane can have very different values.", "The slab is bare and stoichiometric. A learned potential (PET-OMat) chose its cut and starting positions, from which r²SCAN+rVV10 relaxed it. A reconstruction may have been missed, and no other thickness was tried.", "The values leave out spin–orbit coupling."], "structure": {"cell": {"a": 18.956, "b": 4.334, "c": 8.731, "beta": 103.24}, "sites": [["La", "4i", 0.1709, 0, 0.1004], ["La", "4i", 0.1711, 0, 0.5747], ["La", "4i", 0.4941, 0, 0.7384], ["Sb", "2a", 0, 0, 0], ["P", "4i", 0.332, 0, 0.6646], ["Se", "2c", 0, 0, 0.5], ["Se", "4i", 0.3359, 0, 0.1667]], "relaxed_in": "r²SCAN+rVV10", "starting_structure": "a calculated one from the Alexandria database", "slab": {"atoms": 48, "thickness_A": 17.0, "surface_cell": {"a": 8.67, "b": 9.72, "gamma": 77.1}}}, "values": {"surface_energy_J_per_m2": 1.23, "work_function_eV": 3.56, "tensile_surface_stress_averaged_over_directions_N_per_m": 1.0, "outer_atoms_move_out_from_slab_middle_A": {"Sb": 0.17}}, "ground_state": {"method": "r²SCAN+rVV10", "program": "dft", "energy_above_hull_meV_per_atom": 23, "magnetic_order": "none"}, "notes_on_the_results": {"notes": ["The cut breaks 9.7 La–Se (3.16 Å) and 7.3 La–Sb (3.13 to 3.16 Å) bonds per nm², for the two new faces together.", "Another cut of this face gives 1.36 J/m², as the mean of its two sides."]}, "run_times": {"this_property": ["The learned potential PET-OMat, first guess at the structure, which DFT may not use (12 atoms): 10 s on 4 vCPUs (Intel Xeon).", "The learned potential PET-OMat, screening and relaxations of candidate slabs, 3 runs (at most 112 atoms): from 33 s (1 face) to 3.9 min (17 faces) on 16 vCPUs, summing to 5.0 min.", "r²SCAN+rVV10 relaxation in a fixed cell, 4 runs (cell with vacuum): from 42 s (24 atoms, 45 k-points, 4 steps) to 2.1 min (24 atoms, 36 k-points, 6 steps) on 16 vCPUs, summing to 5.8 min.", "r²SCAN+rVV10 single point, 8 runs: from 39 s (12 atoms, 728 k-points) to 2.7 min (48 atoms, 42 k-points, cell with vacuum) on 16 vCPUs (AMD EPYC), summing to 11 min.", "Together these used 5.7 vCPU-hours.", "These runs were for 4 cuts of its faces together."]}}